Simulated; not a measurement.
{"formula": "Tl6UO6", "space_group": "R-3", "property": "band gap", "method": {"name": "HSE06, without phonons or spin–orbit coupling, but for the values that name the coupling", "program": "dft", "known_error": "In our three tests on gaps that end in an empty f level, HSE06 without spin–orbit coupling lay 0 to 1.1 eV above the measured optical gap."}, "notes": ["The change that spin–orbit coupling makes to the gap is from HSE06 made self-consistent with it.", "Coordinates of k are in the reciprocal axes of the conventional cell."], "values": {"band_gap_eV": 2.7, "gap_type": "direct", "valence_top_at": "zone-boundary point k = (0.5, 0, 0.5)", "conduction_bottom_at": "zone-boundary point k = (0.5, 0, 0.5)", "least_direct_gap_eV": 2.7, "band_gap_with_spin_orbit_eV": 2.54, "least_direct_gap_with_spin_orbit_eV": 2.54}, "structure": {"cell": {"a": 9.838, "c": 9.623}, "sites": [["Tl", "18f", 0.0578, 0.2387, 0.6699], ["U", "3a", 0, 0, 0], ["O", "18f", 0.0066, 0.1788, 0.1235]], "relaxed_in": "r²SCAN", "starting_structure": "a guess, made by putting other elements into another crystal's structure, and relaxing or resizing it with learned potentials"}, "ground_state": {"method": "r²SCAN", "program": "dft", "energy_above_hull_meV_per_atom": 0, "band_gap_eV": 2.04, "band_gap_with_spin_orbit_eV": 1.85, "magnetic_order": "none"}, "run_times": {"this_property": ["HSE06 single point with band energies, 2 runs (13 atoms): 42 s (3×3×3 k-mesh, bands at 2 k-points) and 50 s (54 k-points, bands at 3 k-points) on 16 vCPUs.", "HSE06+SOC single point with band energies (13 atoms, 3×3×3 k-mesh, bands at 2 k-points): 5.5 min on 16 vCPUs (Intel Xeon).", "Together these used 1.9 vCPU-hours."]}}